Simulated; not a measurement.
{"formula": "C12H11N5O6S", "space_group": "P-1", "property": "refractive index and optical absorption", "method": {"name": "r²SCAN+rVV10 by independent particles, moved to HSE06's gap, without excitons, local fields, phonons or spin–orbit coupling", "program": "dft", "known_error": "In our tests on three crystals of molecules or rare-gas atoms the refractive index was 6 to 9% too high, partly because their relaxed cells are denser than the measured ones."}, "notes": ["Local fields, which are strong in a molecule or a molecular ion, would lower the index most along its bonds, and can halve the birefringence, though they hardly changed a carbonate's.", "The onsets rest on HSE06's gap, which is too narrow in such crystals, and leave out excitons, which lower a real edge and so take back much of that error, or reverse it. In our two tests, that gap lay 0.3 and 0.4 eV above the measured edge of absorption.", "Coordinates of k are in the reciprocal axes of the conventional cell.", "The remaining notes are on the crystal's structure and ground state.", "In a crystal of molecules, the gap in r²SCAN+rVV10 was typically 35 to 45% narrower than by G₀W₀ in our tests."], "values": {"refractive_index_at_long_wavelengths": 1.8, "electronic_permittivity": 3.24, "refractive_index_at_589_nm": 1.85, "refractive_index_at_589_nm_by_polarisation": {"at 40° from a": 1.73, "at 50° from a": 1.78, "at 36° from b": 2.04}, "birefringence_at_long_wavelengths": 0.262, "birefringence_at_589_nm": 0.307, "abbe_number": 19, "onset_of_direct_absorption_at_1_per_μm_eV": 3.34, "onset_above_band_gap_eV": 0.2, "onset_of_direct_absorption_at_10_per_μm_eV": 3.95, "direct_absorption_at_589_nm_per_μm": 0, "efficiency_of_an_ideal_solar_cell_0.5_μm_thick_by_direct_absorption_percent": 1.2}, "structure": {"cell": {"a": 5.336, "b": 11.292, "c": 11.731, "alpha": 79.46, "beta": 79.95, "gamma": 77.11}, "sites": [["C", "2i", -0.0076, 0.4403, 0.1624], ["C", "2i", 0.0508, 0.6364, 0.4266], ["C", "2i", 0.0626, 0.1807, 0.4333], ["C", "2i", 0.1348, 0.7171, 0.5909], ["C", "2i", 0.1446, 0.2619, 0.5957], ["C", "2i", 0.1886, 0.6268, 0.5191], ["C", "2i", 0.1991, 0.1697, 0.5264], ["C", "2i", 0.2877, -0.0066, 0.864], ["C", "2i", 0.3179, 0.1733, 0.9342], ["C", "2i", 0.3208, 0.3457, 0.0078], ["C", "2i", 0.3503, 0.7139, 0.1331], ["C", "2i", 0.4537, 0.8133, 0.1418], ["H", "2i", 0.0561, 0.7235, 0.8735], ["H", "2i", 0.0956, 0.5642, 0.3728], ["H", "2i", 0.1655, 0.9257, 0.8915], ["H", "2i", 0.2565, 0.2554, 0.6662], ["H", "2i", 0.1718, 0.6961, 0.187], ["H", "2i", 0.2675, 0.0361, 0.7739], ["H", "2i", 0.3087, 0.5046, 0.0723], ["H", "2i", 0.3376, 0.5471, 0.5387], ["H", "2i", 0.3518, 0.0901, 0.5412], ["H", "2i", 0.3595, 0.8768, 0.2022], ["H", "2i", 0.4902, 0.9515, 0.8706], ["O", "2i", 0.0728, 0.475, 0.7807], ["O", "2i", 0.1051, 0.1053, 0.2594], ["O", "2i", 0.1914, 0.0827, 0.9423], ["O", "2i", 0.2557, 0.9819, 0.4062], ["O", "2i", 0.41, 0.8008, 0.7164], ["O", "2i", 0.4645, 0.4146, 0.3191], ["N", "2i", 0.1454, 0.6532, 0.8257], ["N", "2i", 0.1449, 0.0826, 0.3613], ["N", "2i", 0.2059, 0.2526, 0.0084], ["N", "2i", 0.2113, 0.4322, 0.0803], ["N", "2i", 0.4584, 0.6339, 0.0594], ["S", "2i", 0.3364, 0.6897, 0.7037]], "relaxed_in": "r²SCAN+rVV10", "starting_structure": "a measured one from the Crystallography Open Database"}, "ground_state": {"method": "r²SCAN+rVV10", "program": "dft", "energy_above_hull_meV_per_atom": 326, "magnetic_order": "none"}, "notes_on_the_results": {"notes": ["Every transition is moved up by 0.86 eV, which makes the least direct gap 3.20 eV, as in HSE06. The band gap in HSE06 is 3.14 eV, and without phonons nothing is absorbed between the two.", "The transition across r²SCAN+rVV10's least direct gap, at a point near k = (−0.32, 0.36, 0.09), is weak: its Kane energy 2|p|²/m is 0.01 eV, as a mean over polarisations. The first transition at that point whose mean Kane energy is 1 eV or more lies 2.28 eV higher.", "Some polarisation reaches 1 per μm at 3.23 eV, and at 3.97 eV all of them do, a spread of 0.74 eV. The first polarisation lies nearly perpendicular to the ab plane and the last at 44° from c, 27° apart. In between, the strongest absorption falls back to 0.12 per μm, at 3.79 eV.", "Up to 10 eV, the mean ε₂, smoothed by 0.1 eV, has peaks of 1.6 at 4.3 eV, 2.1 at 5.0 eV, 4.3 at 5.6 eV and 3.0 at 6.5 eV.", "Sunlight (AM1.5G) offers 1.2 mA/cm² above the band gap of 3.14 eV, of which a film 500 nm thick on a mirror, with no reflection at its front, absorbs 0.5 by direct transitions. With only the radiative loss of a perfect absorber with that gap, a film's efficiency would be 1.2%.", "The remaining notes are on the crystal's structure and ground state.", "Its volume ends 7% smaller than in the measured structure from which it began. The calculation leaves out thermal and zero-point expansion."]}, "run_times": {"this_property": ["HSE06 single point with band energies (70 atoms, 20 k-points, bands at 7 k-points): 99 s on 32 vCPUs (Intel Xeon).", "r²SCAN+rVV10 single point with independent-particle optics (70 atoms, 24 k-points, 291 bands, k·p interpolation between the k-points): 87 s on 16 vCPUs (Intel Xeon).", "r²SCAN+rVV10 single point with independent-particle optics (70 atoms, 24 k-points, 1 k-point for the optics, 90 empty bands): 46 s on 16 vCPUs (Intel Xeon).", "Together these used 88 vCPU-minutes."]}}